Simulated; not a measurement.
{"formula": "SrSi", "space_group": "Cmcm", "property": "electric field gradients and quadrupole couplings", "method": {"name": "r²SCAN", "program": "dft", "known_error": "In our tests on 74 crystals, 83 quadrupole couplings of various elements lay typically 10% from the measured ones, and within 25% four times in five, though small ones can be far off."}, "notes": ["The gradients are for atoms at rest. Vzz is the tensor's principal value of largest size. A coupling is the size of eQVzz/h, for the isotope's tabulated quadrupole moment Q (Stone, IAEA, INDC(NDS)-0833, 2021). A site's number counts its element's sites in the structure's order.", "The remaining notes are on the crystal's structure and ground state.", "A crystal with this formula and space group has been made, but this one began from another, predicted structure, and needn't have the same arrangement of atoms."], "caution": "Some of these results are doubtful; see the notes after them.", "structure": {"cell": {"a": 4.82, "b": 13.698, "c": 6.746}, "sites": [["Sr", "4c", 0, 0.0485, 0.25], ["Sr", "4c", 0, 0.7748, 0.25], ["Si", "8f", 0, 0.4139, 0.0697]], "relaxed_in": "r²SCAN", "starting_structure": "a calculated one from the Alexandria database"}, "values": {"sites": {"Sr1": {"Vzz_1e21_V_per_m2": 5.54, "asymmetry": 0.23, "Vzz_axis": "along b", "isotope": "87Sr", "quadrupole_coupling_size_MHz": 40.9, "highest_NQR_line_MHz": 6.78}, "Sr2": {"Vzz_1e21_V_per_m2": 2.86, "asymmetry": 0.32, "Vzz_axis": "along a", "isotope": "87Sr", "quadrupole_coupling_size_MHz": 21.1, "highest_NQR_line_MHz": 3.49}, "Si": {"Vzz_1e21_V_per_m2": 2.98, "asymmetry": 0.9}}}, "ground_state": {"method": "r²SCAN", "program": "dft", "energy_above_hull_meV_per_atom": 20, "magnetic_order": "none"}, "notes_on_the_results": {"notes": ["At Si, a coarser mesh of k-points may change the gradient by up to a quarter, or by 0.04 × 10²¹ V/m² where it is small.", "Where the asymmetry is near 1, Vzz's sign and axis say little.", "The remaining notes are on the crystal's structure and ground state.", "The crystal lies 20 meV per atom above another structure of this formula, a measured one (COD 1538529) in space group Cmcm too but with its atoms arranged differently."]}, "run_times": {"this_property": ["r²SCAN single point with electric field gradients, 2 runs (8 atoms): 8 s (900 k-points) and 18 s (1,728 k-points) on 16 vCPUs (Intel Xeon)."]}}